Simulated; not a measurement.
{"formula": "CuInO2", "space_group": "R-3m", "property": "point defect", "of": {"defect": "interstitial In"}, "method": {"name": "r²SCAN supercell at one k-point, searched from several starting structures in PBEsol, relaxed in VASP, given its energies by single points in our DFT code, corrected for its size, and set against HSE06's band edges", "program": "VASP 6.6.1 for the supercells' structures, with our DFT code for their energies, our DFT code for the band edges and the permittivity, our DFT code for the search for higher spins, and pydefect 0.10.1 for the correction", "known_error": "This sort of defect wasn't checked systematically, but donors' levels deeper than 0.1 eV were 0.4 eV from measured ones on average, and anion vacancies' 0.6 eV; formation energies were 0.5 eV off for Schottky and Frenkel pairs, nearly all in halides, and a like calculation of neutral oxygen vacancies was 0.8 eV off. All those tests but the oxygen vacancies' had VASP's energies for the supercells, and not our DFT code's. For those energies the cells weren't relaxed again in our DFT code, which would usually change the energies only slightly."}, "notes": ["Charges from +3 to +1 were calculated, in a supercell of 64 atoms whose images lie 9.6 Å apart. There, at one mean-value k-point, away from Γ, VASP relaxed seven defect structures with PBEsol, and then, with r²SCAN, the best at each charge that the defect held. A relaxation stops, often at its first step in the second functional, once it is predicted to gain under 4 meV more in the first or 8 meV in the second, and that gain is counted. One that runs out of steps may have up to 50 meV left. The size correction (after Kumagai and Oba) uses a static permittivity of 6.7 to 9.0 by axis.", "O₂ is taken as no richer than at 1000 K and 1 bar, and all else is at 0 K.", "The remaining notes are on the crystal's structure and ground state.", "r²SCAN binds monovalent Cu in oxides too weakly against divalent Cu and the metal, by about 0.1 eV for each Cu atom in our test against measurement. So it makes Cu₂O unstable against CuO and Cu, though the real one is stable.", "r²SCAN puts Cu's and Ag's filled d levels too high, so such a compound's gap is typically 0.8 to 1.5 eV too narrow, and can close."], "caution": "Some of these results are doubtful; see the notes after them.", "values": {"host_band_gap_eV": 1.69, "stable_charges": null, "transition_levels": [{"charges": "+2/+1", "above_valence_band_eV": null, "below_conduction_band_eV": null}, {"charges": "+1/0", "above_valence_band_eV": null, "below_conduction_band_eV": null}], "formation_energy_with_fermi_level_at_valence_band_top_eV": {"+2": null, "+1": 2.58, "0": null}, "formation_energy_with_fermi_level_in_mid_gap_eV": 3.42, "growth_for_these_energies": {"favours_the_defect": "most", "chemical_potentials_from_elements_at_0_K_eV": {"In": -2.31}, "in_equilibrium_with": ["the phases into which the crystal would decompose, in its place", "elemental Cu", "solid In₂O₃ from the Materials Project"]}, "unpaired_electrons": {"+2": 1, "+1": 0}}, "structure": {"cell": {"a": 3.307, "c": 17.318}, "sites": [["Cu", "3a", 0, 0, 0], ["In", "3b", 0, 0, 0.5], ["O", "6c", 0, 0, 0.1056]], "relaxed_in": "r²SCAN", "starting_structure": "a measured one from the Crystallography Open Database"}, "ground_state": {"method": "r²SCAN", "program": "our DFT code", "energy_above_hull_meV_per_atom": 21, "magnetic_order": "none"}, "notes_on_the_results": {"notes": ["Aligned by the mean electrostatic potential, HSE06's valence-band top lies 0.78 eV below r²SCAN's, and its conduction-band bottom 0.20 eV above r²SCAN's, whose gap is 0.70 eV with the supercell's settings. Unless it is said below, a deep level stays put while those edges move, so its depth changes by that edge's shift.", "The formation energies and levels are from single points in our DFT code with r²SCAN, at the same k-point, on the structures that VASP relaxed: the perfect cell's and the defect's at charges of +3, +2 and +1. The elements' energies are our DFT code's too, as the chemical potentials are. The structures, the spins, the orbitals that decide which states count, the band masses and the relaxation that follows a capture are VASP's. So are r²SCAN's own gap and band edges above.", "The level (+1/0) isn't settled: at a charge of 0, its electron might trap itself in so polar a crystal, and no distortion that would trap it was calculated. It isn't known whether the defect can turn negative.", "At a charge of +2, with one unpaired electron and 59% of the atoms' spin on three Cu and one In, it has 6 O at 2.46 to 2.89 Å and 3 Cu at 2.50 Å. At a charge of +1, it has 3 Cu at 2.57 Å, 6 O at 2.56 to 2.85 Å and 1 In at 3.05 Å.", "These energies put the crystal 21 meV per atom above its competing phases of other formulas, which is within the functional's error, so it is taken as level with them, which narrows the chemical potentials' range or fixes them. From its element at 0 K, whatever else that would form, it costs 2.31 eV less.", "Where a closed shell's last filled and first empty orbitals lay close in energy and were at least partly localised, our DFT code relaxed it in r²SCAN both without spin and as a triplet. For the charge of +3, where they lay 0.10 eV apart, the triplet puts a hole into the valence band, and so isn't counted as a state of the defect; its total energy is 0.11 eV higher than the closed shell's. With the true, wider gap the defect might hold such a triplet, so the spin at +3 is unsure in r²SCAN. No state with opposed spins and no net moment was sought.", "The following capture's numbers are only for information, and aren't settled, since the energy of one of its two charges isn't. At a charge of +2 the defect can capture an electron from the conduction-band bottom, which frees 1.16 eV. The atoms then move, by 2.1 amu^½ Å in mass-weighted distance, and give 0.25 eV to phonons, so the emission peaks at 0.90 eV. Of that relaxation, 0.12 eV is the correction for the cell's size, mostly for the ions' polarisation beyond it. The motion and its forces are only those within the cell. By the forces that set off that motion, the phonons' mean energy is 35 meV. That makes the band 0.22 eV wide at half its height in the cold, and 0.29 eV at 300 K. The classical barrier to capture and the Huang–Rhys factor are too sensitive to the small forces that were left on the initial structure to be given. Any error in HSE06's gap passes into these energies. Stiff modes rule the phonons' mean energy, so a Huang–Rhys factor made from it would be a lower bound. In our tests in GaN, this method's emission peaks were 0.15 to 0.9 eV too low.", "This method gives each carrier all of its band edge's move from r²SCAN to HSE06, or none of it, though a carrier may really take a part. Carriers that several atoms near the defect share are given none, which may leave the calculated state too low at a charge of +3 and +2. So the energy at a charge of +3 or +2 turns on that, and isn't settled. That leaves the list of stable charges and the level (+2/+1) unsettled.", "These further numbers aren't settled. With a calculated band mass of 0.5 free-electron masses, a hydrogen-like model would bind the electron at a charge of 0 by roughly 0.1 eV.", "These numbers aren't settled, and are only for information. The charges that came out stable are +2, +1 and 0. With the Fermi level at the valence-band top, the formation energy came out at 2.13 eV at a charge of +3, 2.05 eV at +2 and 4.17 eV or less at 0. A bound isn't a run's energy, but that of the next charge with a weakly bound carrier added. Counted from the valence-band top, the runs put the level (+2/+1) at 0.53 eV.", "Each charge's spin was chosen in PBEsol, unless a triplet was run as above, and at a k-point that splits degenerate levels, so a higher one may be the true one. Only its likeliest places were calculated, so a lower one may have been missed. Only the nearest neighbours are listed, so longer bonds may be left out."]}, "run_times": {"this_property": ["Our DFT code, r²SCAN single point, 5 runs: from 5 s (4 atoms, 196 k-points) to 1.8 min (65 atoms, 1 k-point, spin-polarised, charged cell) on 4 vCPUs, summing to 3.3 min.", "Our DFT code, HSE06 single point with band energies (4 atoms, 256 k-points, bands at 2 k-points): 20 s on 16 vCPUs (AMD EPYC).", "Our DFT code, r²SCAN single point with band energies (4 atoms, 432 k-points, bands at 4 k-points): 5 s on 4 vCPUs (AMD EPYC).", "Our DFT code, r²SCAN DFPT Γ-point phonons, permittivity and Born charges with their ground state (4 atoms, 500 k-points, further k-points of its own for the field's response): 23 s on 16 vCPUs (AMD EPYC).", "pydefect, finite-size charge corrections, 13 runs: 2 to 3 s each on 4 vCPUs, summing to 27 s.", "Our DFT code, r²SCAN relaxation of a supercell's atoms, to compare its spins, 2 runs (65 atoms, 1 k-point): 66 s (4 steps) and 1.9 min (spin-polarised, 3 steps) on 4 vCPUs (Intel Xeon).", "Its runs, timed or not, include those on the perfect crystal, and any on an element, but not those behind its hull of competing phases."]}}